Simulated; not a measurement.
{"formula": "BaMo2(P2O7)2", "space_group": "C2/c", "property": "phonon spectrum", "method": {"name": "harmonic phonons by finite displacements in r²SCAN+U", "program": "The DFT code for the forces and phonopy 4.13 for the interpolation, with our own scripts for the force constants and sums", "known_error": "In our tests of r²SCAN on magnetic insulators, mostly with a U, the highest optical frequency at Γ, without any longitudinal shift, was typically 1% from the measured one and at worst 35% (17 crystals), and the entropy, which lacks the spins' part, up to 22% too low (4)."}, "notes": ["The force constants are from frozen waves at 8 distinct wavevectors, on a superlattice that is at least 15 Å across.", "Its magnetic state has less symmetry than its space group, as has any distortion that comes with it, which can split modes, and where it makes two kinds of one named point, the softer is listed.", "The LO–TO splitting is from Born charges and ε∞ found by perturbation theory with PBEsol+U, on the crystal as relaxed in PBEsol+U, with a U of 4.38 eV on Mo, so the longitudinal modes and the highest frequency are less sure than the rest.", "The optical frequencies at Γ are without the shift of the longitudinal modes.", "The sums over the modes are given whether or not the crystal survives to each temperature, and leave out anharmonicity, thermal expansion and the spins' part.", "The forces are those of its calculated ferrimagnetic order at 0 K.", "An instability between the calculated wavevectors could be missed, as could a weak one to a uniform strain.", "The Debye temperature is that of a Debye spectrum with the same mean frequency, and can lie far from the usual one, which rests on the sound waves.", "The dispersion's lines are in the reciprocal axes of the conventional cell, and run from Γ up to the wave that doubles the primitive cell. A point with * is interpolated, which is least sure for the lowest branches, and can make a real mode imaginary. At ζ = 0 the longitudinal modes have their shift for that direction. The moments make some equivalent directions unlike. Each line is only one of those, and its indices don't say which. Only the lowest and the highest modes are listed, and … stands for the rest.", "Wavevectors q are in the reciprocal axes of the conventional cell.", "The remaining notes are on the crystal's structure and ground state.", "The gap in r²SCAN+U may be too narrow, but a U on Mo or W can also open a gap in a crystal that is really a metal.", "r²SCAN+U can choose the wrong magnetic order, or give one to a crystal that really has none."], "caution": "The crystal's structure or ground state is in some doubt; see the notes after the results.", "values": {"has_imaginary_modes": false, "highest_frequency_cm-1": 1245, "optical_frequencies_at_gamma_cm-1": [30, 44, 75, 79, 82, 95, 98, 105, 105, 106, 111, 112, 126, 131, 134, 138, 140, 144, 149, 153, 154, 155, 156, 159, 165, 176, 176, 187, 195, 195, 199, 199, 205, 206, 215, 217, 219, 238, 258, 269, 272, 273, 284, 285, 299, 304, 313, 314, 315, 319, 330, 346, 347, 352, 355, 365, 370, 370, 379, 398, 406, 408, 410, 426, 430, 431, 433, 492, 494, 502, 502, 505, 509, 510, 519, 532, 533, 542, 546, 568, 571, 575, 580, 590, 592, 593, 603, 609, 617, 621, 621, 738, 742, 748, 759, 931, 934, 939, 940, 1015, 1015, 1017, 1020, 1046, 1057, 1059, 1061, 1066, 1073, 1090, 1091, 1099, 1109, 1111, 1123, 1132, 1136, 1138, 1143, 1147, 1209, 1218, 1235], "highest_longitudinal_frequency_at_gamma_cm-1": 1237, "frequencies_at_zone_boundary_cm-1": {"q = (1, 0, 0)": [14, 45, 65, 74, 74, 79, 83, 89, 94, 95, 99, 106, 106, 117, 125, 131, 135, 139, 141, 147, 154, 158, 159, 159, 163, 164, 167, 170, 173, 178, 181, 184, 186, 198, 199, 201, 204, 207, 217, 233, 238, 249, 252, 264, 275, 278, 284, 296, 296, 303, 310, 322, 326, 332, 346, 351, 353, 353, 356, 370, 373, 374, 397, 407, 409, 417, 426, 427, 434, 446, 493, 495, 499, 500, 502, 506, 519, 524, 532, 539, 541, 541, 572, 575, 577, 577, 584, 593, 600, 602, 607, 615, 627, 643, 741, 744, 749, 750, 933, 933, 940, 967, 1011, 1016, 1022, 1023, 1048, 1053, 1056, 1059, 1071, 1081, 1088, 1100, 1112, 1113, 1115, 1121, 1137, 1137, 1142, 1146, 1191, 1198, 1216, 1229], "q = (1/2, 1/2, 1/2)": [34, 37, 61, 66, 79, 80, 83, 84, 90, 94, 96, 104, 106, 117, 118, 122, 127, 131, 133, 141, 146, 147, 154, 156, 166, 169, 170, 172, 175, 183, 186, 187, 195, 198, 199, 204, 215, 219, 221, 221, 223, 234, 259, 267, 277, 279, 290, 298, 302, 310, 313, 320, 327, 336, 347, 347, 353, 358, 363, 371, 376, 376, 404, 404, 409, 410, 428, 429, 431, 437, 497, 497, 499, 504, 504, 508, 509, 517, 532, 536, 544, 547, 571, 573, 575, 578, 590, 596, 596, 601, 612, 616, 622, 633, 742, 744, 748, 755, 932, 935, 941, 949, 1015, 1015, 1019, 1019, 1050, 1054, 1056, 1067, 1074, 1078, 1089, 1093, 1102, 1105, 1120, 1124, 1138, 1142, 1145, 1145, 1202, 1206, 1215, 1235], "q = (1/2, 1/2, 0)": [34, 36, 62, 68, 73, 76, 82, 85, 89, 90, 91, 97, 109, 110, 117, 117, 132, 132, 135, 139, 144, 151, 160, 162, 164, 167, 168, 172, 175, 176, 180, 193, 196, 200, 201, 203, 209, 215, 218, 226, 233, 245, 258, 266, 271, 286, 289, 299, 300, 306, 309, 316, 325, 336, 342, 347, 356, 361, 364, 369, 372, 387, 400, 405, 405, 418, 428, 432, 432, 440, 489, 494, 502, 505, 506, 509, 514, 515, 532, 533, 539, 547, 573, 574, 576, 576, 590, 590, 598, 603, 614, 617, 626, 630, 743, 746, 746, 757, 930, 938, 938, 958, 1015, 1015, 1019, 1021, 1050, 1052, 1055, 1073, 1074, 1083, 1083, 1096, 1099, 1116, 1118, 1135, 1135, 1139, 1142, 1144, 1192, 1196, 1210, 1241], "q = (1, 0, 1/2)": [37, 37, 74, 74, 89, 89, 92, 92, 97, 97, 100, 100, 104, 104, 127, 127, 132, 132, 140, 140, 154, 154, 158, 158, 163, 163, 170, 171, 180, 180, 189, 189, 191, 191, 204, 204, 206, 206, 222, 222, 227, 227, 256, 256, 280, 280, 295, 295, 304, 305, 316, 316, 330, 330, 345, 346, 354, 354, 365, 365, 371, 371, 407, 407, 408, 408, 430, 430, 437, 437, 496, 496, 499, 499, 509, 509, 516, 516, 536, 536, 540, 540, 573, 573, 578, 578, 593, 593, 597, 597, 610, 610, 636, 636, 742, 742, 750, 750, 937, 937, 947, 947, 1014, 1014, 1021, 1021, 1048, 1048, 1059, 1059, 1074, 1074, 1095, 1095, 1112, 1112, 1114, 1114, 1136, 1136, 1152, 1152, 1206, 1206, 1214, 1214], "q = (0, 0, 1/2)": [40, 40, 52, 52, 59, 59, 81, 81, 85, 85, 97, 97, 112, 112, 117, 117, 130, 130, 136, 136, 149, 149, 160, 160, 161, 162, 169, 169, 180, 181, 183, 183, 186, 186, 205, 205, 211, 211, 226, 226, 248, 248, 265, 266, 276, 276, 294, 294, 310, 310, 322, 322, 327, 327, 348, 349, 354, 355, 367, 367, 376, 376, 403, 403, 407, 407, 430, 430, 431, 431, 498, 498, 502, 502, 506, 506, 512, 512, 536, 536, 550, 550, 570, 570, 577, 577, 592, 592, 600, 600, 611, 611, 622, 622, 740, 740, 755, 755, 934, 934, 945, 945, 1015, 1015, 1019, 1019, 1056, 1056, 1058, 1058, 1070, 1070, 1091, 1091, 1104, 1104, 1117, 1117, 1137, 1137, 1147, 1147, 1212, 1212, 1236, 1236]}, "dispersion_cm-1": {"(ζ, 0, 0)": {"ζ = 0": [0, 0, 0, 30, 44, 75, 79, 82, 95, 99, 105, 105, 106, 112, 114, 129, 131, "…", 1147, 1175, 1209, 1218, 1235], "ζ = 1/2*": [21, 42, 48, 67, 77, 78, 79, 82, 92, 94, 96, 102, 104, 115, 124, "…", 1146, 1185, 1203, 1209, 1240], "ζ = 1": [14, 45, 65, 74, 74, 79, 83, 89, 94, 95, 99, 106, 107, 117, 125, 131, "…", 1146, 1191, 1198, 1216, 1229]}, "(0, ζ, 0)": {"ζ = 0": [0, 0, 0, 30, 47, 75, 80, 92, 95, 98, 105, 105, 108, 111, 112, 126, 132, "…", 1147, 1173, 1209, 1219, 1235], "ζ = 1/2*": [32, 35, 39, 52, 70, 75, 84, 89, 95, 99, 100, 104, 104, 111, 111, "…", 1145, 1187, 1202, 1219, 1232], "ζ = 1": [14, 45, 65, 74, 74, 79, 83, 89, 94, 95, 99, 106, 107, 117, 125, 131, "…", 1146, 1191, 1198, 1216, 1229]}, "(0, 0, ζ)": {"ζ = 0": [0, 0, 0, 44, 44, 77, 79, 82, 95, 98, 105, 105, 106, 111, 112, 126, 131, "…", 1147, 1209, 1218, 1230, 1235], "ζ = 1/4*": [24, 31, 37, 43, 53, 72, 74, 80, 92, 93, 96, 107, 108, 115, 119, "…", 1147, 1209, 1216, 1232, 1237], "ζ = 1/2": [40, 40, 52, 52, 59, 59, 81, 81, 85, 85, 97, 97, 112, 112, 117, 117, 130, 130, 136, 136, "…", 1147, 1212, 1212, 1236, 1236]}}, "density_of_states": {"bin_width_cm-1": 100, "percent_of_modes": [9, 19, 11, 11, 8, 13, 4, 3, 0, 3, 10, 7, 3]}, "mean_frequency_cm-1": 496, "mean_frequency_by_element_cm-1": {"Ba": 79, "Mo": 228, "P": 646, "O": 521}, "debye_temperature_of_the_mean_frequency_K": 951, "widest_gap_cm-1": 170, "branch_groups": [{"branches": 62, "range_cm-1": [0, 387], "kinetic_energy_percent": {"O": 60, "Mo": 18, "P": 12}}, {"branches": 4, "range_cm-1": [397, 418], "kinetic_energy_percent": {"O": 90}}, {"branches": 4, "range_cm-1": [426, 446], "kinetic_energy_percent": {"O": 92}}, {"branches": 8, "range_cm-1": [489, 524], "kinetic_energy_percent": {"O": 76, "P": 21}}, {"branches": 4, "range_cm-1": [531, 553], "kinetic_energy_percent": {"O": 71, "P": 27}}, {"branches": 12, "range_cm-1": [566, 643], "kinetic_energy_percent": {"O": 71, "P": 26}}, {"branches": 4, "range_cm-1": [738, 759], "kinetic_energy_percent": {"P": 50, "O": 49}}, {"branches": 4, "range_cm-1": [929, 979], "kinetic_energy_percent": {"O": 77, "P": 23}}, {"branches": 4, "range_cm-1": [1011, 1026], "kinetic_energy_percent": {"O": 88, "P": 12}}, {"branches": 16, "range_cm-1": [1046, 1152], "kinetic_energy_percent": {"O": 67, "P": 33}}, {"branches": 4, "range_cm-1": [1172, 1245], "kinetic_energy_percent": {"O": 61, "P": 39}}], "zero_point_energy_meV_per_atom": 92.2, "vibrational_free_energy_meV_per_atom": {"50 K": 92, "100 K": 90, "200 K": 82, "298 K": 67, "600 K": -9, "1000 K": -162}, "vibrational_entropy_J_per_K_mol_atoms": {"50 K": 1.5, "100 K": 4.8, "200 K": 11.5, "298 K": 17.3, "600 K": 30.6, "1000 K": 42.1}, "isochoric_heat_capacity_J_per_K_mol_atoms": {"50 K": 2.9, "100 K": 6.9, "200 K": 12.6, "298 K": 16.2, "600 K": 21.4, "1000 K": 23.5}, "isochoric_specific_heat_at_298_K_J_per_g_K": 0.501, "mean_on_site_force_constant_N_per_m": {"Ba": 71, "Mo": 385, "P": 1022, "O": 368}, "rms_displacement_along_one_axis_at_298_K_Å": {"Ba": 0.14, "Mo": 0.067, "P": 0.073, "O": 0.101}, "rms_displacement_along_one_axis_at_0_K_Å": {"Ba": 0.046, "Mo": 0.033, "P": 0.04, "O": 0.06}, "rms_displacement_by_axis_at_298_K_Å": {"Ba": {"a": 0.085, "b": 0.115, "c": 0.199}, "Mo": {"a": 0.064, "b": 0.067, "c": 0.069}, "P": {"a": 0.069, "b": 0.076, "c": 0.076}, "O": {"a": 0.099, "b": 0.099, "c": 0.104}}}, "structure": {"cell": {"a": 10.884, "b": 10.68, "c": 9.871, "beta": 103.68}, "sites": [["Ba", "4c", 0.25, 0.25, 0], ["Mo", "4a", 0, 0, 0], ["Mo", "4e", 0, 0.4507, 0.25], ["P", "8f", 0.055, 0.3086, 0.5588], ["P", "8f", 0.2239, 0.0454, 0.301], ["O", "8f", 0.0154, 0.1783, 0.5937], ["O", "8f", 0.0379, 0.402, 0.9018], ["O", "8f", 0.0632, 0.3193, 0.4093], ["O", "8f", 0.1342, 0.0859, 0.1659], ["O", "8f", 0.1622, 0.0131, 0.4182], ["O", "8f", 0.1851, 0.4405, 0.2125], ["O", "8f", 0.1917, 0.3291, 0.6609]], "relaxed_in": "r²SCAN+U (U = 2.7 eV on Mo)", "starting_structure": "a measured one from the Crystallography Open Database"}, "ground_state": {"method": "r²SCAN+U", "program": "dft", "energy_above_hull_meV_per_atom": 0, "magnetic_order": "ferrimagnetic", "kind_of_order_is_decided_in_this_method": false}, "notes_on_the_results": {"notes": ["The zone's boundary is listed only where a wave doubles the cell. The softest mode there has 88% of its kinetic energy on Ba, and moves the atoms mostly along c. Ba moves furthest.", "The remaining notes are on the crystal's structure and ground state.", "The magnetic order is undecided, since the lowest states are too close to rank with confidence.", "The gap depends on the order: in r²SCAN+U and on the same k-points, another state, with opposed spins and no net moment, has a gap that is 0.08 eV wider."]}, "run_times": {"this_property": ["r²SCAN+U single point, 592 runs (spin-polarised): from 33 s (42 atoms, 32 k-points) to 2.1 min (84 atoms, 16 k-points) on 16 vCPUs (AMD EPYC), summing to 12 h.", "PBEsol+U single point, 2 runs (42 atoms, spin-polarised): 13 s (18 k-points) and 44 s (75 k-points) on 16 vCPUs (AMD EPYC).", "PBEsol+U relaxation (42 atoms, 18 k-points, spin-polarised, 6 steps): 34 s on 16 vCPUs (AMD EPYC).", "PBEsol+U single point with band energies, 2 runs (42 atoms, 75 k-points, spin-polarised): 49 s (bands at 16 k-points) and 2.0 min (bands at 84 k-points) on 16 vCPUs (AMD EPYC).", "PBEsol+U DFPT permittivity and Born charges with their ground state (42 atoms, 18 k-points, further k-points of its own for the field's response, spin-polarised): 2.2 min on 16 vCPUs (AMD EPYC).", "phonopy, phonon spectrum and thermal properties from given force constants (42 atoms): 21 s on 4 vCPUs (AMD EPYC).", "phonopy, phonon density of states from given force constants (42 atoms): 7 s on 4 vCPUs (AMD EPYC).", "phonopy, phonon dispersion from given force constants (42 atoms): 3 s on 4 vCPUs (AMD EPYC).", "Together these used 200 vCPU-hours."]}}